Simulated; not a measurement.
{"formula": "CuScF5", "space_group": "C2/c", "property": "band gap and magnetic moments under pressure", "method": {"name": "r²SCAN, from cells of slightly less and more volume with the shape and atoms relaxed, at 0 K", "program": "dft", "known_error": "In our tests of r²SCAN on nine mostly stiff crystals without moments, the gap's dE/d ln V was on average 1.0 eV from the measured one and its dE/dP 7 meV per GPa, though a soft crystal's error per GPa can be many times that, and those tests say nothing of a magnet's slopes."}, "notes": ["The remaining notes are on the crystal's structure and ground state.", "r²SCAN can choose the wrong magnetic order, or give one to a crystal that really has none."], "caution": "Some of these results are doubtful; see the notes after them.", "values": {"gap_slope_with_pressure_meV_per_GPa": -10.7, "gap_slope_with_log_volume_eV": 0.94, "least_direct_gap_slope_with_log_volume_eV": 0.88, "log_moment_slope_with_log_volume": 0.04, "hydrostatic_bulk_modulus_GPa": 88.2}, "structure": {"cell": {"a": 8.229, "b": 6.948, "c": 6.753, "beta": 111.52}, "sites": [["Cu", "4a", 0, 0, 0], ["Sc", "4e", 0, 0.445, 0.25], ["F", "4e", 0, 0.1321, 0.25], ["F", "8f", 0.015, 0.3335, 0.9582], ["F", "8f", 0.2394, 0.0494, 0.6353]], "relaxed_in": "r²SCAN", "starting_structure": "a calculated one from the Alexandria database"}, "ground_state": {"method": "r²SCAN", "program": "dft", "energy_above_hull_meV_per_atom": 33, "band_gap_eV": 1.75, "magnetic_order": "antiferromagnetic"}, "notes_on_the_results": {"notes": ["With 2% less and more volume (steps of 0.02 in ln V), and the shape and atoms relaxed, in the same magnetic order, the pressure changes by +1.83 and −1.70 GPa, which is a bulk modulus of 88.2 GPa. Each 1% of volume changes a by 0.36%, b by 0.56% and c by 0.17%, and the angles too.", "The r²SCAN gap changes by −19 meV when squeezed and by +19 meV when stretched, so dE/d ln V is 0.94 eV and dE/dP is −10.7 meV per GPa.", "The least direct gap changes by −17 meV when squeezed and by +18 meV when stretched, so its dE/d ln V is 0.88 eV and its dE/dP is −10.0 meV per GPa.", "The integral of the spin density's size, which is 0.14 μB per atom, changes by −0.08% when squeezed and by +0.08% when stretched, so d ln m/d ln V is 0.04.", "A slope of under 1 eV in the volume is within the method's error, so even its sign is unsure.", "The remaining notes are on the crystal's structure and ground state.", "Without a U, the gap in r²SCAN of a compound with moments on an open d shell can be several times too narrow."]}, "run_times": {"this_property": ["r²SCAN relaxation in a fixed cell, 9 runs (14 atoms, 243 k-points, spin-polarised): from 27 s to 69 s (both of those: 4 steps) on 16 vCPUs, summing to 7.0 min.", "r²SCAN single point with band energies, 3 runs (14 atoms, 243 k-points, spin-polarised): from 16 s (bands at 86 k-points) to 30 s (bands at 134 k-points) on 16 vCPUs, summing to 65 s.", "Together these used 2.2 vCPU-hours."]}}